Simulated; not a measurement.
{"formula": "K3Ca2WO6", "space_group": "C2/m", "property": "band gap", "method": {"name": "HSE06, without phonons or spin–orbit coupling", "program": "dft", "known_error": "In our one test on a magnet of a 4d or 5d metal HSE06's gap was about 2 eV wider than the measured one, and in 44 magnetic insulators of 3d metals it missed by 0.7 eV on average."}, "notes": ["Whether the gap is direct is judged in the zone of the magnetic cell, which is twice as large as the crystal's primitive cell and folds its bands.", "Spin–orbit coupling, which is left out, may change this gap.", "An atomic sphere holds only a third to three quarters of a 4d or 5d ion's spin.", "The remaining notes are on the crystal's structure and ground state.", "The gap in r²SCAN+U may be too narrow, but a U on Mo or W can also open a gap in a crystal that is really a metal.", "The magnetic orders were compared without spin–orbit coupling, which is strong on W, and can change which is lowest.", "r²SCAN+U can choose the wrong magnetic order, or give one to a crystal that really has none.", "A U can give moments to a compound with one d electron that really has none, as it does the metal SrVO₃, and VO₂, whose ions really pair."], "caution": "Some of these results are doubtful; see the notes after them.", "values": {"band_gap_eV": 1.75, "gap_type": "direct", "least_direct_gap_eV": 1.75, "band_gap_with_spin_orbit_eV": null, "sizes_of_the_largest_moments_within_atomic_spheres_μB": {"W": 0.43}}, "structure": {"cell": {"a": 5.798, "b": 10.139, "c": 6.373, "beta": 107.84}, "sites": [["K", "2a", 0, 0, 0], ["K", "4g", 0, 0.3296, 0], ["Ca", "4h", 0, 0.1699, 0.5], ["W", "2d", 0, 0.5, 0.5], ["O", "4i", 0.2809, 0, 0.6781], ["O", "8j", 0.2109, 0.3525, 0.6865]], "relaxed_in": "r²SCAN+U (U = 3 eV on W)", "starting_structure": "a calculated one from the Alexandria database"}, "ground_state": {"method": "r²SCAN+U", "program": "dft", "energy_above_hull_meV_per_atom": 51, "band_gap_eV": 1.76, "band_gap_with_spin_orbit_eV": 1.74, "magnetic_order": "antiferromagnetic"}, "notes_on_the_results": {"notes": ["HSE06 can hold up moments and open a false gap in a compound of a 4d or 5d metal that is really a metal, as many ruthenates and molybdates are.", "HSE06 with spin–orbit coupling isn't set up here for magnets. The change that the coupling makes in r²SCAN+U would leave a gap of 1.73 eV, but what it does to this partly filled shell there needn't hold in HSE06.", "The remaining notes are on the crystal's structure and ground state.", "The lowest calculated mixture of competing phases rests on the fitted energy of W, with which that metal's compounds are usually off by 0.1 eV for each of its atoms, and seldom by over 0.3. Alloys and other metal-rich compounds of W are left out in r²SCAN+U, and one of them might lower the mixture."]}, "run_times": {"this_property": ["HSE06 single point with band energies, 2 runs (24 atoms, 24 k-points, bands at 3 k-points, spin-polarised): 88 s to 1.7 min each on 16 vCPUs (Intel Xeon).", "PBEsol+U single point, 2 runs (24 atoms, 9 k-points, spin-polarised): 8 to 9 s each on 4 vCPUs (Intel Xeon).", "PBEsol+U search for the lowest filling of the orbitals (24 atoms, 9 k-points, spin-polarised, light settings): 1.7 min on 4 vCPUs (Intel Xeon).", "Together these used 58 vCPU-minutes."]}}